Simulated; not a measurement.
{"formula": "Sc2Ti3Si4", "space_group": "P2_1/c", "property": "plasma frequency and Fermi velocity", "method": {"name": "r²SCAN", "program": "The DFT code and BoltzTraP2 26.3.1", "known_error": "In our tests on 28 metals, its plasma frequencies missed the measured ones by 13% in the median and were mostly too high, most of all in the magnets Fe and FeSn, at 1.7 and 2.6 times the measured."}, "notes": ["BoltzTraP2 interpolated the bands from 1469 irreducible k-points. The sums over the Fermi surface are at 300 K, without spin–orbit coupling. The plasma frequency is Drude's, unscreened. All electrons are taken to have one mean free path λ, which isn't calculated. Correlations that make electrons heavier are left out."], "structure": {"cell": {"a": 6.86, "b": 6.848, "c": 6.65, "beta": 108.85}, "sites": [["Sc", "4e", 0.3095, 0.1704, 0.4326], ["Ti", "2a", 0, 0, 0], ["Ti", "4e", 0.2461, 0.6802, 0.2521], ["Si", "4e", 0.0098, 0.1252, 0.6311], ["Si", "4e", 0.4194, 0.5336, 0.6358]], "relaxed_in": "r²SCAN", "starting_structure": "a calculated one from the Alexandria database"}, "values": {"plasma_frequency_eV": 2.15, "rms_fermi_velocity_1e5_m_per_s": 2.04, "resistivity_times_mean_free_path_1e-16_ohm_m2": 23.2, "lowest_plasma_frequency_eV": 1.98, "highest_plasma_frequency_eV": 2.24, "resistivity_times_mean_free_path_along_best_axis_1e-16_ohm_m2": 21.5, "resistivity_times_mean_free_path_along_worst_axis_1e-16_ohm_m2": 26.3}, "ground_state": {"method": "r²SCAN", "program": "dft", "energy_above_hull_meV_per_atom": 0, "magnetic_order": "none"}, "notes_on_the_results": {"notes": ["The plasma frequency is 2.24 eV at 8° from the normal to the ab plane, 2.22 along b and 1.98 at 8° from a, with a root mean square of 2.15. On their own k-mesh, these sums have 0.70 states per eV and atom at the Fermi level.", "The resistivity times λ is 21.5 × 10⁻¹⁶ Ω m² at 8° from the normal to the ab plane, 22.4 along b and 26.3 at 8° from a, with a harmonic mean of 23.2."]}, "run_times": {"this_property": ["r²SCAN single point with band energies, 8 runs (18 atoms, 150 k-points): from 17 s (bands at 87 k-points) to 43 s (bands at 734 k-points) on 16 vCPUs (AMD EPYC), summing to 4.3 min.", "BoltzTraP2, band interpolation and Boltzmann transport, 4 runs (18 atoms, 9 bands): from 2 s (207 irreducible k-points) to 12 s (1,469 irreducible k-points) on 4 vCPUs (AMD EPYC), summing to 21 s.", "Together these used 70 vCPU-minutes."]}}